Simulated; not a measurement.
{"formula": "ScRuPdSn", "space_group": "F-43m", "property": "optical response and colour of a metal", "method": {"name": "r²SCAN", "program": "dft", "known_error": "In our tests on 21 metals, its reflectance near 633 nm missed the measured one by 4 percentage points in the median, but by 19 to 28 in copper, TiN and AuAl₂, and in an earlier test by 38 in VN."}, "notes": ["The spectrum is that of independent particles, without local fields or spin–orbit coupling. The free electrons' damping isn't calculated, but taken as 0.1 eV. The transitions between bands are smeared by 0.1 eV, and their lifetimes, which would smooth peaks and dips, are left out.", "A reflectance is a flat surface's at normal incidence, and the colour is that of its mirror reflection in daylight. They and ε are means over polarisations. The film is free-standing and has that mean ε, and the sunlight is AM1.5G. The sphere is far smaller than the wavelength, and a value for a range is a mean over photon energy.", "These are the figures of the magnetic order that is given, and can change much with that order. The plasma energy and colour can be far off if the moments are false.", "The lowest plasmon is taken as the first energy at which ε₁ rises through zero with an ε₂ under 2, or under 5 if that zero is sharp. The strongest peak of energy loss can lie far higher. Over 8 eV ε₁ often grazes zero, so the plasmon can be many eV wide, and another zero could have counted. Its energy hasn't been tested against measurement."], "caution": "The crystal's structure or ground state is in some doubt; see the notes after the results.", "structure": {"cell": {"a": 6.451}, "sites": [["Sc", "4a", 0, 0, 0], ["Ru", "4c", 0.25, 0.25, 0.25], ["Pd", "4d", 0.75, 0.75, 0.75], ["Sn", "4b", 0.5, 0.5, 0.5]], "relaxed_in": "r²SCAN", "starting_structure": "a calculated one from the Open Quantum Materials Database"}, "values": {"unscreened_plasma_energy_of_free_electrons_eV": 4.58, "lowest_plasmon_eV": 14.15, "interband_onset_eV": null, "reflectance_percent": {"450 nm": 44, "550 nm": 44, "633 nm": 44, "650 nm": 45}, "permittivity_at_633_nm": {"ε1": 4.1, "ε2": 14}, "interband_ε2": {"0.5 eV": 38, "0.75 eV": 21, "1 eV": 21, "1.25 eV": 17, "1.5 eV": 14, "2 eV": 14, "3 eV": 12, "5 eV": 10}, "colour_CIELAB": {"L*": 72, "a*": 0, "b*": 0, "C*": 0}, "sunlight_absorbed_by_an_opaque_piece_percent": 49, "daylight_through_a_10_nm_film_percent": 31, "absorption_of_a_small_sphere_in_water_um2_per_um3": {"400 to 700 nm": 15, "700 to 1350 nm": 7.8}, "mean_interband_ε2_from_800_to_2500_nm": 21}, "ground_state": {"method": "r²SCAN", "program": "dft", "energy_above_hull_meV_per_atom": 57, "magnetic_order": "ferromagnetic", "kind_of_order_is_decided_in_this_method": false}, "notes_on_the_results": {"notes": ["The mean ε₁ first rises through zero at 1.43 eV, but with an ε₂ of 15 that is too damped to count as a plasmon. The lowest zero that is sharp, or has little loss, is the plasmon at 14.15 eV.", "Up to 8 eV, the mean ε₂ of the transitions between bands has a local peak of 16 at 4.3 eV. It is already over 1 at 0.3 eV, the lowest energy that is looked at, so no onset is given. A clear window, in which it stays under 1 just above the plasmon, is looked for only where the plasmon lies under 5 eV.", "The absorption of a small sphere of it in water has no strong, clear peak between 0.5 and 5 eV, but rises to 51 μm² per μm³ by 5 eV. The sphere's plasmon needs ε₁ near −3.5 and a small ε₂.", "The remaining notes are on the crystal's structure and ground state.", "The magnetic order is undecided, since the lowest states are too close to rank with confidence. DFT often gives a metal weak moments that the real one lacks, so this one's may not be real."]}, "run_times": {"this_property": ["r²SCAN single point with independent-particle optics (4 atoms, 15×15×15 k-mesh, 67 bands, k·p interpolation between the k-points, spin-polarised): 1.8 min on 4 vCPUs (AMD EPYC)."]}}